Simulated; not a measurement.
{"formula": "Y5ScCu6", "space_group": "Immm", "property": "plasma frequency and Fermi velocity", "method": {"name": "r²SCAN", "program": "The DFT code and BoltzTraP2 26.3.1", "known_error": "In our tests on 28 metals, its plasma frequencies missed the measured ones by 13% in the median and were mostly too high, most of all in the magnets Fe and FeSn, at 1.7 and 2.6 times the measured."}, "notes": ["BoltzTraP2 interpolated the bands from 8410 irreducible k-points. The sums over the Fermi surface are at 300 K, without spin–orbit coupling. The plasma frequency is Drude's, unscreened. All electrons are taken to have one mean free path λ, which isn't calculated. Correlations that make electrons heavier are left out."], "structure": {"cell": {"a": 4.835, "b": 6.862, "c": 14.548}, "sites": [["Y", "2a", 0, 0, 0], ["Y", "4i", 0, 0, 0.3318], ["Y", "4j", 0.5, 0, 0.1653], ["Sc", "2d", 0.5, 0, 0.5], ["Cu", "4h", 0, 0.2259, 0.5], ["Cu", "8l", 0, 0.2646, 0.1595]], "relaxed_in": "r²SCAN", "starting_structure": "a calculated one from the Alexandria database"}, "values": {"plasma_frequency_eV": 4.37, "rms_fermi_velocity_1e5_m_per_s": 5.14, "resistivity_times_mean_free_path_1e-16_ohm_m2": 13.7, "lowest_plasma_frequency_eV": 4.32, "highest_plasma_frequency_eV": 4.44, "resistivity_times_mean_free_path_along_best_axis_1e-16_ohm_m2": 13.5, "resistivity_times_mean_free_path_along_worst_axis_1e-16_ohm_m2": 14.0}, "ground_state": {"method": "r²SCAN", "program": "dft", "energy_above_hull_meV_per_atom": 27, "magnetic_order": "none"}, "notes_on_the_results": {"notes": ["The plasma frequency is 4.44 eV along c, 4.34 along a and 4.32 along b, with a root mean square of 4.37. On their own k-mesh, these sums have 0.56 states per eV and atom at the Fermi level.", "The resistivity times λ is 13.5 × 10⁻¹⁶ Ω m² along b, 13.7 along c and 14.0 along a, with a harmonic mean of 13.7."]}, "run_times": {"this_property": ["r²SCAN single point with band energies, 24 runs (12 atoms, 192 k-points): from 12 s (bands at 65 k-points) to 48 s (bands at 841 k-points) on 16 vCPUs (AMD EPYC), summing to 12 min.", "BoltzTraP2, band interpolation and Boltzmann transport, 5 runs (12 atoms, 7 bands): from 4 s (65 irreducible k-points) to 46 s (2,800 irreducible k-points) on 4 vCPUs (AMD EPYC), summing to 75 s.", "BoltzTraP2, band interpolation and Boltzmann transport (12 atoms, 7 bands, 8,410 irreducible k-points): 3.9 min on 32 vCPUs (AMD EPYC).", "Together these used 5.5 vCPU-hours."]}}